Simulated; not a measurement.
{"formula": "LaFe4Sb12", "space_group": "Im-3", "property": "sound speeds, the Debye temperature, and rough estimates of the thermal conductivity", "method": {"name": "Christoffel's equation for sound, starting from the crystal as relaxed in RPBE", "program": "dft", "run_in": "RPBE", "by_quantity": ["Debye temperature, longitudinal speed of sound, transverse speed of sound: RPBE, from the elastic constants"], "in_general": "The elastic constants, from strained cells in the ground state's own method, give the speeds and the Debye temperature. Cahill's model gives the conductivity of a glass, and Slack's formula a rough one for the crystal, with no scattering calculated and the anharmonicity guessed from Poisson's ratio. In our test on 51 measured crystals, with r²SCAN's elastic constants, Slack's was typically off by a factor of 2.6, either way. The ground state's own program gives the stresses. Our own scripts fit the elastic constants to them, and apply the published formulas."}, "values": {"longitudinal_sound_speed_of_a_polycrystal_in_km/s": 4.48, "shear_sound_speed_of_a_polycrystal_in_km/s": 2.67, "Debye_mean_of_the_sound_speeds_in_km/s": 2.94, "highest_sound_speed_in_any_direction_in_km/s": 4.83, "lowest_sound_speed_in_any_direction_in_km/s": 2.41, "acoustic_impedance_of_a_polycrystal_in_MRayl": 34.1, "Debye_temperature_from_the_elastic_constants_in_K": 306, "least_lattice_thermal_conductivity_at_300_K_by_Cahill's_model_in_W/(m_K)": 0.63, "lattice_thermal_conductivity_at_300_K_by_Slack's_formula_in_W/(m_K)": null}, "structure": {"cell": {"a": 9.261}, "sites": [["La", "2a", 0, 0, 0], ["Fe", "8c", 0.25, 0.25, 0.25], ["Sb", "24g", 0, 0.1625, 0.3351]], "relaxed_in": "RPBE", "starting_structure": "a calculated one from the Materials Project"}, "notes_on_the_results": {"notes": ["Sound, from the elastic constants by the DFT code's RPBE: in a polycrystal 4.48 km/s lengthwise and 2.67 in shear, from a bulk modulus of 80.2 GPa, a shear modulus of 54.4 GPa and a density of 7.62 g/cm³. Its acoustic impedance is 34.1 MRayl.", "The three waves' speeds in km/s are 4.83, 2.41 and 2.41 along a. Over all directions they range from 2.41 to 4.83.", "Debye temperature: 306 K, from a mean speed of 2.94 km/s, which is over the single crystal's directions and weights the slowest waves most.", "Cahill's model gives 0.63 W/(m K) at 300 K for the conductivity that its lattice would have as a glass, which is roughly the least that it could have.", "In RPBE it is a metal, whose electrons carry and scatter heat, so Slack's estimate is left out."]}, "run_times": {"this_calculation": ["RPBE relaxation in a fixed cell for the elastic constants, 3 runs (17 atoms, 9×9×9 k-mesh, spin-polarised): from 55 s (3 steps) to 14 min (5 steps) on 16 vCPUs (AMD EPYC), summing to 25 min."]}}